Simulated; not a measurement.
{"formula": "SrIrAl6", "space_group": "P4/mmm", "property": "electric field gradients and quadrupole couplings", "method": {"name": "r²SCAN", "program": "dft", "known_error": "These runs use's own PAW data, which differ from the ground state's."}, "notes": ["The gradients are for atoms at rest. Vzz is the tensor's principal value of largest size. A coupling is the size of eQVzz/h, for the isotope's tabulated quadrupole moment Q (Stone, IAEA, INDC(NDS)-0833, 2021). A site's number counts its element's sites in the structure's order.", "Spin–orbit coupling is left out, which can move the gradients at and beside Ir. In our tests it moved some heavy elements' by next to nothing, and Bi's in Bi₂Se₃ by over half."], "caution": "Some of these results are doubtful; see the notes after them.", "structure": {"cell": {"a": 4.295, "c": 8.602}, "sites": [["Sr", "1a", 0, 0, 0], ["Ir", "1b", 0, 0, 0.5], ["Al", "2h", 0.5, 0.5, 0.1498], ["Al", "4i", 0, 0.5, 0.3416]], "relaxed_in": "r²SCAN", "starting_structure": "a calculated one from the Alexandria database"}, "values": {"sites": {"Sr": {"Vzz_1e21_V_per_m2": 4.93, "asymmetry": 0.0, "isotope": "87Sr", "quadrupole_coupling_size_MHz": 36.4, "highest_NQR_line_MHz": 6.06}, "Ir": {"Vzz_1e21_V_per_m2": 8.6, "asymmetry": 0.0, "Vzz_axis": "along c", "isotope": "191Ir", "quadrupole_coupling_size_MHz": 170, "highest_NQR_line_MHz": 84.8}, "Al1": {"Vzz_1e21_V_per_m2": -1.2, "asymmetry": 0.0, "isotope": "27Al", "quadrupole_coupling_size_MHz": 4.26, "highest_NQR_line_MHz": 1.28}, "Al2": {"Vzz_1e21_V_per_m2": 2.53, "asymmetry": 0.31, "isotope": "27Al", "quadrupole_coupling_size_MHz": 8.97, "highest_NQR_line_MHz": 2.64}}}, "ground_state": {"method": "r²SCAN", "program": "dft", "energy_above_hull_meV_per_atom": 42, "magnetic_order": "none"}, "notes_on_the_results": {"notes": ["At Ir, a coarser mesh of k-points changes the gradient by 5%.", "By Löwdin's projections in the DFT code, Ir's d orbitals hold 8.32 electrons, and dxy + dx²−y² − (dxz + dyz)/2 − dz² is −0.04, with z along the axis of Vzz. These counts move charge from anions to cations, so they compare only between sites with like neighbours, and to about 0.03 electron. A positive imbalance makes Vzz more positive, but uneven p orbitals, which aren't counted, often outweigh it.", "The gradient at Ir is less sure than the known error says.", "At Sr, Al1 and Al2, a coarser mesh of k-points may change the gradient by up to a quarter, or by 0.04 × 10²¹ V/m² where it is small."]}, "run_times": {"this_property": ["r²SCAN single point with electric field gradients (8 atoms, 2,560 k-points): 20 s on 4 vCPUs (Intel Xeon).", "r²SCAN single point with electric field gradients on a coarser k-mesh as a check (8 atoms, 1,210 k-points): 14 s on 4 vCPUs (Intel Xeon).", "r²SCAN single point (8 atoms, 512 k-points): 10 s on 4 vCPUs (AMD EPYC).", "Together these used 2.9 vCPU-minutes."]}}